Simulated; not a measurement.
{"formula": "Sc6AlSb2", "space_group": "P-62m", "property": "magnetic ordering temperature, exchange couplings and magnons", "method": {"name": "r²SCAN linear response, with a classical Monte Carlo", "program": "The DFT code and UppASD 6.0.2"}, "notes": ["The spins are turned slightly, with all the electrons free to relax, and the energy is mapped on E = −Σ J e·e over pairs of unit vectors, so a positive J favours parallel spins.", "The Curie–Weiss temperature is much rougher than an ordering temperature, and can have the wrong sign where couplings compete.", "A coupling's neighbours are the number of such pairs that an atom of its first site has, on average.", "An element's sites are numbered as they come in the structure.", "The values leave out spin–orbit coupling.", "The remaining notes are on the crystal's structure and ground state.", "r²SCAN can give a metal moments that are too large, or that the real one lacks, and can choose the wrong order."], "caution": "Some of these results are doubtful; see the notes after them.", "values": {"curie_temperature_K": 489, "mean_field_temperature_K": 719, "curie_weiss_temperature_K": 697, "model_keeps_the_order": true, "magnon_bandwidth_meV": 814, "spin_wave_stiffness_meV_Å2": 543, "exchange_stiffness_pJ_per_m": 6.0, "mean_spins_with_what_they_induce_μB": {"Sc1": 1.02, "Sc2": 0.89}, "chief_couplings": [{"pair": "Sc2–Sc2", "distance_Å": 3.18, "neighbours": 2, "J_meV": 14.3}, {"pair": "Sc2–Sc2", "distance_Å": 6.6, "neighbours": 8, "J_meV": -3.8}, {"pair": "Sc1–Sc2", "distance_Å": 3.41, "neighbours": 4, "J_meV": 32.2}, {"pair": "Sc1–Sc2", "distance_Å": 3.41, "neighbours": 2, "J_meV": 22.7}, {"pair": "Sc1–Sc2", "distance_Å": 5.35, "neighbours": 2, "J_meV": 6.3}, {"pair": "Sc1–Sc2", "distance_Å": 5.65, "neighbours": 4, "J_meV": 4.1}, {"pair": "Sc1–Sc1", "distance_Å": 3.99, "neighbours": 4, "J_meV": 5.7}, {"pair": "Sc1–Sc1", "distance_Å": 5.33, "neighbours": 2, "J_meV": -8.5}]}, "structure": {"cell": {"a": 7.587, "c": 4.208}, "sites": [["Sc", "3f", 0.4058, 0, 0], ["Sc", "3g", 0.7581, 0, 0.5], ["Al", "1a", 0, 0, 0], ["Sb", "2d", "1/3", "2/3", 0.5]], "relaxed_in": "r²SCAN", "starting_structure": "a calculated one from the Alexandria database"}, "ground_state": {"method": "r²SCAN", "program": "dft", "energy_above_hull_meV_per_atom": 28, "magnetic_order": "ferromagnetic"}, "notes_on_the_results": {"notes": ["In this calculation it is a metal. The moments on Al (0.16 μB) and Sb (0.20 μB) count as induced, and not as spins. Induced moments are by Hirshfeld's partitioning.", "All of one atom's couplings add up to: Sc1 +165, Sc2 +205 meV. The model fades them out between 12 and 24 Å, and each sum is of the faded ones, though the chief couplings are given whole. Couplings that aren't listed change these sums markedly.", "In the model this order is stable against every small turn, so no spiral, canting or other order lies lower.", "Moments this small change their size as they turn, which the model leaves out, so the temperatures may be wrong by a factor of two or more. Couplings that oppose this order cancel 34% of those that favour it. The Monte Carlo's figure is sensitive to errors in that share.", "The magnons are from linear spin-wave theory without anisotropy. Their stiffness is the geometric mean of three principal values that run from 440 to 600 meV Å². The higher magnons would be broadened by the electrons' spin flips. The model holds these small moments at a fixed size, so its magnons may be far off.", "The response is on a k-mesh of 588 points, with a smearing of 0.1 eV.", "A metal's distant couplings converge slowly. In our test on 142 metals of up to 16 atoms, by the force theorem, a k-mesh 1.5 times as fine, with the couplings faded out by 36 Å, changed the mean-field temperature by a median 1%. It changed those stiffnesses and magnon speeds that we would give as values by a median 3%, and one in ten by over 14%, and it reversed the order's stability against small turns in 9 of the metals."]}, "run_times": {"this_property": ["r²SCAN single point (9 atoms, 112 k-points, spin-polarised, light settings): 14 s on 4 vCPUs (AMD EPYC).", "r²SCAN single point with exchange couplings (9 atoms, 588 k-points, spin-polarised): 6.8 min on 16 vCPUs (Intel Xeon).", "UppASD, classical Heisenberg Monte Carlo temperature scan with the model's ground state and spin waves (6 spins and 5,022 couplings per cell, supercells of some thousands of spins): 6.5 min on 4 vCPUs (AMD EPYC).", "Together these used 2.3 vCPU-hours."]}}